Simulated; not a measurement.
{"formula": "Ca3Zn3In", "space_group": "C2/m", "property": "electric field gradients and quadrupole couplings", "method": {"name": "r²SCAN", "program": "dft", "known_error": "In our tests on 74 crystals, 83 quadrupole couplings of various elements lay typically 10% from the measured ones, and within 25% four times in five, though small ones can be far off."}, "notes": ["The gradients are for atoms at rest. Vzz is the tensor's principal value of largest size. A coupling is the size of eQVzz/h, for the isotope's tabulated quadrupole moment Q (Stone, IAEA, INDC(NDS)-0833, 2021). A site's number counts its element's sites in the structure's order.", "Spin–orbit coupling is left out, which can move the gradients at and beside In. In our tests it moved some heavy elements' by next to nothing, and Bi's in Bi₂Se₃ by over half."], "caution": "Some of these results are doubtful; see the notes after them.", "values": {"sites": {"Ca1": {"Vzz_1e21_V_per_m2": 1.22, "asymmetry": 0.01, "isotope": "43Ca", "quadrupole_coupling_size_MHz": 1.2, "highest_NQR_line_MHz": 0.257}, "Ca2": {"Vzz_1e21_V_per_m2": -0.81, "asymmetry": 0.83, "isotope": "43Ca", "quadrupole_coupling_size_MHz": 0.799, "highest_NQR_line_MHz": 0.158}, "Ca3": {"Vzz_1e21_V_per_m2": -0.76, "asymmetry": 0.6, "isotope": "43Ca", "quadrupole_coupling_size_MHz": 0.751, "highest_NQR_line_MHz": 0.155}, "Zn1": {"Vzz_1e21_V_per_m2": 3.44, "asymmetry": 0.19, "isotope": "67Zn", "quadrupole_coupling_size_MHz": 10.1, "highest_NQR_line_MHz": 3.02}, "Zn2": {"Vzz_1e21_V_per_m2": -3.96, "asymmetry": 0.62, "isotope": "67Zn", "quadrupole_coupling_size_MHz": 11.7, "highest_NQR_line_MHz": 3.29}, "Zn3": {"Vzz_1e21_V_per_m2": 2.47, "asymmetry": 0.61, "isotope": "67Zn", "quadrupole_coupling_size_MHz": 7.29, "highest_NQR_line_MHz": 2.06}, "In": {"Vzz_1e21_V_per_m2": 9.26, "asymmetry": 0.6, "Vzz_axis": "along c", "isotope": "115In", "quadrupole_coupling_size_MHz": 173, "highest_NQR_line_MHz": 28.0}}}, "structure": {"cell": {"a": 11.354, "b": 4.455, "c": 14.917, "beta": 109.47}, "sites": [["Ca", "4i", 0.0259, 0, 0.3809], ["Ca", "4i", 0.1073, 0, 0.9227], ["Ca", "4i", 0.2459, 0, 0.2274], ["Zn", "4i", 0.3817, 0, 0.4601], ["Zn", "4i", 0.4047, 0, 0.9231], ["Zn", "4i", 0.4591, 0, 0.7701], ["In", "4i", 0.2561, 0, 0.5987]], "relaxed_in": "r²SCAN", "starting_structure": "a calculated one from the Alexandria database"}, "ground_state": {"method": "r²SCAN", "program": "dft", "energy_above_hull_meV_per_atom": 57, "magnetic_order": "none"}, "notes_on_the_results": {"notes": ["By Löwdin's projections, In's p orbital along the axis of Vzz holds 0.95 electrons, and the two across it 1.08 each on average. These counts move charge from anions to cations, so they compare only between sites with like neighbours, and to about 0.03 electron. In our tests an imbalance of under 0.2 electron followed the gradient poorly.", "At Ca1, Ca2, Ca3, Zn1, Zn2 and Zn3, a coarser mesh of k-points may change the gradient by up to a quarter, or by 0.04 × 10²¹ V/m² where it is small.", "Where the asymmetry is near 1, Vzz's sign and axis say little."]}, "run_times": {"this_property": ["r²SCAN single point with electric field gradients, 2 runs (14 atoms): 19 s (288 k-points) and 33 s (576 k-points) on 16 vCPUs (AMD EPYC).", "r²SCAN single point (14 atoms, 288 k-points): 24 s on 16 vCPUs (AMD EPYC).", "Together these used 20 vCPU-minutes."]}}